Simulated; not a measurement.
{"material": "Cu(111) on SrO(110) (rock salt structure)", "family": "metal films on oxides and halides", "design": {"metal": "Cu(111)", "substrate": "SrO(110)"}, "interface": "Cu(111) on SrO(110) (rock salt structure)", "metal_structure": "fcc", "model": "A clean film on a clean face, at 0 K. It is strained to a common cell with at least six of its atoms to a layer, and never to a smaller one or a multiple of that, even where the two lattices match, so it usually meets the face at many different sites. The work of adhesion is the work to part them, or twice the metal's surface energy if that is less. The contact angle follows from it by the Young–Dupré equation.", "method": "r²SCAN+rVV10 with PAW at 450 eV, in the DFT code. The learned potential PET-MAD searched for the face's reconstruction and the film's placing, and DFT relaxed the lowest that it found, with the ceramic's lower half held and the film's outer layers rigid. There is no dipole correction. Each material's crystal and surface energy, and an insulator's band edges, were calculated once beforehand, and aren't among this design's timed runs.", "check_against_measurements": {"summary": "The work of adhesion was compared with published wetting, mostly read at second hand (Harding 1970, Ogino 1973, Li 1992, Gladkikh 2015, and others). Nearly all is of liquid drops, whose works were divided by 0.78, the median ratio of the liquids' measured tensions to the calculated surface energies. On 46 pairs, changes were 0.73 J/m² off, against 0.84 for predicting none, but changes of substrate alone were no better than predicting none, and Fe, Co and Ni on silica came out about 1 J/m² too low. So the least change is supported only for a change of metal. A single contact angle, fitted to all pairs, does better, at 0.60. Pairs that reacted in the laboratory were left out, though some are allowed here, such as Ti on MgO. The angle was not scored, and the height and the barrier are unchecked. Three pairs that were found later, on Y₂O₃ and BaTiO₃, were missed by 0.4 to 0.6 J/m², and leave those figures nearly as they are. Only 16 of the listed crystals were compared, so the rest are unchecked, as are films of Sb, Bi and compounds.", "properties": {"work of adhesion": {"bar": "missed, with an error in a change of 0.73 J/m² where at most 0.45 was allowed, and 73% of signs right where 80% were needed", "least_change_taken_as_resolved": "0.8 J/m²"}}, "failed": {"a work of adhesion's change between two substrates": "an error in a change of 0.68 J/m², against a bar of 0.45 and 0.60 for predicting no change"}}, "work_of_adhesion_J_per_m2": 1.21, "work_to_part_J_per_m2": 1.21, "work_to_part_before_sides_relax_J_per_m2": 1.76, "work_to_part_by_PET_MAD_J_per_m2": 0.91, "given_back_as_sides_relax_J_per_m2": {"film": 0.46, "ceramic": 0.1}, "contact_angle_degrees": 110, "metal_surface_energy_J_per_m2": 1.85, "ceramic_surface_energy_mean_of_both_faces_J_per_m2": 1.51, "first_layer_above_highest_ceramic_atom_angstrom": 2.36, "first_layer_to_nearest_ceramic_atom": {"Cu–O": {"least_angstrom": 2.04, "mean_angstrom": 2.99, "film_atoms": 20, "film_atoms_near_the_least": 6, "near_means_within_angstrom": 0.35}, "Cu–Sr": {"least_angstrom": 2.81, "mean_angstrom": 3.11, "film_atoms": 20, "film_atoms_near_the_least": 14, "near_means_within_angstrom": 0.35}}, "in_the_top_angstrom_of_a_cell_of_the_bare_face": "1 Sr and 1 O", "area_angstrom2": 112.1, "film_principal_strains": [0.0207, 0.0001], "angle_as_laid_between_film_shortest_in_plane_bond_and_face_shortest_repeat_degrees": 5.8, "k_mesh": [3, 2, 1], "electron_barrier_with_HSE06_edges_eV": 1.85, "ceramic_HSE06_gap_on_its_mesh_eV": 4.79, "barrier_range_over_the_middle_atoms_eV": 0.65, "barrier_definition": "The bulk's HSE06 conduction edge, lined up on the electrostatic potential at the slab's middle atoms, less the slab's r²SCAN+rVV10 Fermi level. The range is the span of those atoms' line-ups. That span is between single sites of a thin, relaxed slab, and isn't the mean's error. In 173 test designs the innermost atoms alone moved the mean by at most about 0.25 eV.", "bulk_HSE06_and_r2SCAN_edges_seconds_on_16_CPUs": 6, "structure_relaxed_by_PET_MAD": {"cell_angstrom": [[7.269, 5.14, 0.0], [-7.269, 10.281, 0.0], [0.0, 0.0, 26.782]], "elements": ["O", "O", "O", "O", "O", "O", "Sr", "Sr", "Sr", "Sr", "Sr", "Sr", "O", "O", "O", "O", "O", "O", "Sr", "Sr", "Sr", "Sr", "Sr", "Sr", "O", "O", "O", "O", "O", "O", "Sr", "Sr", "Sr", "Sr", "Sr", "Sr", "O", "O", "O", "O", "O", "O", "Sr", "Sr", "Sr", "Sr", "Sr", "Sr", "O", "O", "O", "O", "O", "O", "Sr", "Sr", "Sr", "Sr", "Sr", "Sr", "Cu", "Cu", "Cu", "Cu", "Cu", "Cu", "Cu", "Cu", "Cu", "Cu", "Cu", "Cu", "Cu", "Cu", "Cu", "Cu", "Cu", "Cu", "Cu", "Cu", "Cu", "Cu", "Cu", "Cu", "Cu", "Cu", "Cu", "Cu", "Cu", "Cu", "Cu", "Cu", "Cu", "Cu", "Cu", "Cu", "Cu", "Cu", "Cu", "Cu", "Cu", "Cu", "Cu", "Cu", "Cu", "Cu", "Cu", "Cu", "Cu", "Cu", "Cu", "Cu", "Cu", "Cu", "Cu", "Cu", "Cu", "Cu", "Cu", "Cu", "Cu", "Cu", "Cu", "Cu", "Cu", "Cu", "Cu", "Cu", "Cu", "Cu", "Cu", "Cu", "Cu", "Cu", "Cu", "Cu", "Cu", "Cu", "Cu", "Cu"], "positions_angstrom": [[-3.635, 7.71, 5.587], [3.634, 2.57, 5.587], [-0.0, 2.57, 5.587], [-0.0, 7.71, 5.587], [-0.0, 12.85, 5.587], [3.634, 7.71, 5.587], [3.634, 10.28, 5.5], [-3.636, 10.28, 5.5], [7.268, 5.14, 5.5], [-0.001, 5.14, 5.5], [-0.001, 10.28, 5.5], [3.634, 5.14, 5.5], [-1.818, 5.14, 7.137], [-1.818, 10.28, 7.137], [-5.453, 10.28, 7.137], [1.816, 5.14, 7.137], [1.816, 10.28, 7.137], [5.451, 5.14, 7.137], [-1.818, 7.71, 7.178], [-1.818, 12.85, 7.178], [1.817, 2.57, 7.178], [1.817, 7.71, 7.178], [1.817, 12.85, 7.178], [5.451, 7.71, 7.178], [-3.635, 7.71, 9.046], [3.635, 2.57, 9.046], [-0.0, 2.57, 9.046], [0.0, 7.71, 9.046], [-0.0, 12.851, 9.046], [3.635, 7.71, 9.046], [-3.635, 5.14, 9.046], [-3.635, 10.281, 9.046], [0.0, 0.0, 9.046], [-0.0, 5.14, 9.046], [-0.0, 10.281, 9.046], [3.635, 5.14, 9.046], [-1.775, 5.159, 10.9], [-1.819, 10.284, 10.865], [-5.457, 10.27, 10.843], [1.82, 5.138, 10.931], [1.82, 10.299, 10.838], [5.417, 5.121, 10.905], [-1.782, 7.726, 10.901], [-1.849, 12.84, 10.904], [1.79, 2.555, 10.912], [1.846, 7.726, 10.907], [-5.454, 7.716, 10.84], [-1.815, 2.57, 10.956], [-3.682, 7.752, 12.595], [3.538, 2.498, 12.668], [0.006, 2.432, 12.691], [0.077, 7.782, 12.645], [0.038, 12.812, 12.606], [3.627, 7.855, 12.653], [-3.64, 5.246, 12.53], [-3.636, 10.247, 12.549], [0.011, -0.095, 12.546], [0.012, 5.15, 12.624], [0.006, 10.323, 12.542], [3.631, 5.117, 12.626], [3.862, 19.716, 15.363], [0.176, 17.382, 14.682], [-2.302, 16.838, 15.211], [2.283, 21.67, 15.222], [1.304, 19.469, 15.266], [-1.387, 19.227, 15.196], [-3.862, 18.613, 14.618], [0.756, 23.565, 14.552], [-0.279, 21.469, 15.348], [-2.792, 21.227, 15.287], [-5.317, 20.709, 15.186], [-0.577, 25.822, 15.324], [-1.706, 23.577, 15.11], [-4.161, 23.215, 14.57], [-6.77, 23.026, 14.6], [5.301, 17.661, 15.103], [-3.102, 25.646, 15.327], [1.672, 15.025, 15.18], [-0.888, 14.829, 15.288], [2.836, 17.561, 14.606], [5.182, 19.178, 17.263], [1.52, 16.72, 16.894], [-0.967, 16.406, 17.183], [3.687, 21.291, 17.239], [2.586, 18.922, 17.242], [0.01, 18.667, 17.17], [-2.579, 18.429, 17.148], [2.199, 23.398, 16.929], [1.137, 21.01, 17.267], [-1.445, 20.723, 17.276], [-3.983, 20.49, 17.234], [0.778, 25.385, 17.255], [-0.294, 23.11, 17.143], [-2.907, 22.828, 17.143], [-5.389, 22.603, 16.787], [-0.614, 27.469, 17.133], [-1.782, 25.093, 17.266], [-4.334, 24.854, 17.231], [0.46, 14.309, 17.211], [4.032, 16.935, 17.156], [-0.781, 13.477, 19.226], [2.854, 16.047, 19.226], [0.309, 15.79, 19.226], [-2.235, 15.533, 19.226], [3.944, 18.36, 19.226], [1.4, 18.103, 19.226], [-1.144, 17.846, 19.226], [-3.689, 17.589, 19.226], [2.49, 20.416, 19.226], [-0.054, 20.159, 19.226], [-2.598, 19.902, 19.226], [-5.143, 19.645, 19.226], [1.036, 22.472, 19.226], [-1.508, 22.215, 19.226], [-4.052, 21.958, 19.226], [-6.597, 21.701, 19.226], [-0.418, 24.528, 19.226], [-2.962, 24.271, 19.226], [-5.506, 24.014, 19.226], [-1.872, 26.584, 19.226], [3.823, 19.816, 21.282], [0.188, 17.246, 21.282], [-2.356, 16.989, 21.282], [2.369, 21.872, 21.282], [1.279, 19.559, 21.282], [-1.266, 19.302, 21.282], [-3.81, 19.045, 21.282], [0.915, 23.928, 21.282], [-0.175, 21.615, 21.282], [-2.72, 21.358, 21.282], [-5.264, 21.101, 21.282], [-0.539, 25.985, 21.282], [-1.629, 23.672, 21.282], [-4.174, 23.414, 21.282], [-6.718, 23.158, 21.282], [5.277, 17.76, 21.282], [-3.083, 25.728, 21.282], [1.642, 15.19, 21.282], [-0.902, 14.933, 21.282], [2.732, 17.503, 21.282]]}, "structure_relaxed_by_DFT": {"cell_angstrom": [[7.269, 5.14, 0.0], [-7.269, 10.281, 0.0], [0.0, 0.0, 26.782]], "elements": ["O", "O", "O", "O", "O", "O", "Sr", "Sr", "Sr", "Sr", "Sr", "Sr", "O", "O", "O", "O", "O", "O", "Sr", "Sr", "Sr", "Sr", "Sr", "Sr", "O", "O", "O", "O", "O", "O", "Sr", "Sr", "Sr", "Sr", "Sr", "Sr", "O", "O", "O", "O", "O", "O", "Sr", "Sr", "Sr", "Sr", "Sr", "Sr", "O", "O", "O", "O", "O", "O", "Sr", "Sr", "Sr", "Sr", "Sr", "Sr", "Cu", "Cu", "Cu", "Cu", "Cu", "Cu", "Cu", "Cu", "Cu", "Cu", "Cu", "Cu", "Cu", "Cu", "Cu", "Cu", "Cu", "Cu", "Cu", "Cu", "Cu", "Cu", "Cu", "Cu", "Cu", "Cu", "Cu", "Cu", "Cu", "Cu", "Cu", "Cu", "Cu", "Cu", "Cu", "Cu", "Cu", "Cu", "Cu", "Cu", "Cu", "Cu", "Cu", "Cu", "Cu", "Cu", "Cu", "Cu", "Cu", "Cu", "Cu", "Cu", "Cu", "Cu", "Cu", "Cu", "Cu", "Cu", "Cu", "Cu", "Cu", "Cu", "Cu", "Cu", "Cu", "Cu", "Cu", "Cu", "Cu", "Cu", "Cu", "Cu", "Cu", "Cu", "Cu", "Cu", "Cu", "Cu", "Cu", "Cu"], "positions_angstrom": [[-3.635, 7.71, 5.587], [3.634, 2.57, 5.587], [-0.0, 2.57, 5.587], [-0.0, 7.71, 5.587], [-0.0, 12.85, 5.587], [3.634, 7.71, 5.587], [3.634, 10.28, 5.5], [-3.636, 10.28, 5.5], [7.268, 5.14, 5.5], [-0.001, 5.14, 5.5], [-0.001, 10.28, 5.5], [3.634, 5.14, 5.5], [-1.818, 5.14, 7.137], [-1.818, 10.28, 7.137], [-5.453, 10.28, 7.137], [1.816, 5.14, 7.137], [1.816, 10.28, 7.137], [5.451, 5.14, 7.137], [-1.818, 7.71, 7.178], [-1.818, 12.85, 7.178], [1.817, 2.57, 7.178], [1.817, 7.71, 7.178], [1.817, 12.85, 7.178], [5.451, 7.71, 7.178], [-3.635, 7.71, 9.046], [3.635, 2.57, 9.046], [0.0, 2.57, 9.046], [0.0, 7.71, 9.046], [0.0, 12.851, 9.046], [3.635, 7.71, 9.046], [-3.635, 5.14, 9.046], [-3.635, 10.281, 9.046], [0.0, 0.0, 9.046], [0.0, 5.14, 9.046], [0.0, 10.281, 9.046], [3.635, 5.14, 9.046], [-1.777, 5.162, 10.888], [-1.819, 10.286, 10.849], [-5.458, 10.27, 10.827], [1.819, 5.141, 10.909], [1.823, 10.303, 10.823], [5.417, 5.124, 10.89], [-1.782, 7.729, 10.905], [-1.852, 12.841, 10.907], [1.788, 2.554, 10.907], [1.846, 7.732, 10.903], [-5.454, 7.718, 10.832], [-1.816, 2.572, 10.955], [-3.69, 7.766, 12.587], [3.538, 2.5, 12.646], [0.012, 2.424, 12.674], [0.088, 7.795, 12.627], [0.05, 12.814, 12.591], [3.626, 7.873, 12.647], [-3.641, 5.26, 12.52], [-3.642, 10.256, 12.532], [0.011, -0.096, 12.532], [0.015, 5.144, 12.608], [0.008, 10.328, 12.525], [3.624, 5.13, 12.607], [3.862, 19.73, 15.318], [0.184, 17.358, 14.69], [-2.313, 16.846, 15.177], [2.298, 21.68, 15.194], [1.298, 19.485, 15.224], [-1.366, 19.234, 15.17], [-3.858, 18.646, 14.626], [0.758, 23.585, 14.548], [-0.27, 21.475, 15.31], [-2.784, 21.225, 15.256], [-5.323, 20.768, 15.154], [-0.58, 25.838, 15.287], [-1.701, 23.581, 15.094], [-4.152, 23.241, 14.574], [-6.775, 23.04, 14.592], [5.303, 17.684, 15.094], [-3.096, 25.656, 15.287], [1.664, 15.089, 15.155], [-0.889, 14.847, 15.255], [2.848, 17.565, 14.602], [5.177, 19.171, 17.214], [1.526, 16.692, 16.966], [-0.972, 16.405, 17.142], [3.691, 21.278, 17.201], [2.592, 18.91, 17.184], [0.021, 18.661, 17.13], [-2.572, 18.419, 17.109], [2.194, 23.368, 16.949], [1.141, 20.995, 17.222], [-1.437, 20.714, 17.229], [-3.981, 20.464, 17.182], [0.776, 25.365, 17.203], [-0.294, 23.095, 17.111], [-2.898, 22.809, 17.112], [-5.388, 22.572, 16.858], [-0.617, 27.458, 17.108], [-1.78, 25.082, 17.216], [-4.326, 24.826, 17.172], [0.456, 14.295, 17.16], [4.039, 16.924, 17.122], [-0.785, 13.472, 19.175], [2.85, 16.042, 19.175], [0.305, 15.786, 19.175], [-2.239, 15.528, 19.175], [3.94, 18.356, 19.175], [1.396, 18.099, 19.175], [-1.148, 17.842, 19.175], [-3.693, 17.585, 19.175], [2.486, 20.412, 19.175], [-0.058, 20.155, 19.175], [-2.602, 19.898, 19.175], [-5.147, 19.641, 19.175], [1.032, 22.468, 19.175], [-1.512, 22.211, 19.175], [-4.056, 21.954, 19.175], [-6.601, 21.697, 19.175], [-0.422, 24.524, 19.175], [-2.966, 24.267, 19.175], [-5.51, 24.01, 19.175], [-1.876, 26.58, 19.175], [3.819, 19.812, 21.23], [0.184, 17.242, 21.23], [-2.36, 16.985, 21.23], [2.365, 21.868, 21.23], [1.275, 19.555, 21.23], [-1.27, 19.298, 21.23], [-3.814, 19.041, 21.23], [0.911, 23.924, 21.23], [-0.179, 21.611, 21.23], [-2.724, 21.354, 21.23], [-5.268, 21.097, 21.23], [-0.543, 25.98, 21.23], [-1.633, 23.667, 21.23], [-4.178, 23.41, 21.23], [-6.722, 23.153, 21.23], [5.273, 17.756, 21.23], [-3.087, 25.723, 21.23], [1.638, 15.186, 21.23], [-0.906, 14.929, 21.23], [2.728, 17.499, 21.23]]}, "run_times": ["search of a film's placings with PET-MAD (140 atoms): 82 s on 16 vCPUs (Intel Xeon).", "r²SCAN+rVV10 relaxation of a slab, 5 runs (60 to 140 atoms): 28 to 914 s each on 16 vCPUs (AMD EPYC).", "r²SCAN+rVV10 levels of a slab (140 atoms): 131 s on 16 vCPUs (AMD EPYC)."]}